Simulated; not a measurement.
{"formula": "ScZrIn6", "space_group": "P4/mmm", "property": "Bader charges", "method": {"name": "r²SCAN, with Bader's analysis of the density", "program": "our DFT code", "known_error": "In our tests on over 100 crystals, our DFT code's and VASP's mean charges of an element differed by 0.01 e in the median, and by about 0.3 e at most, in perchlorates, where our DFT code's match a calculation with all the electrons."}, "notes": ["Sites are numbered by element in the order of the structure's list, and are given only where an element's atoms differ by 0.05 e or more.", "A Bader charge is not an oxidation state: in a salt it's usually smaller, and in an alloy it also counts how the atoms share the space.", "Our own script averages the atoms' charges, and gives any maximum of the density on a bond between two like atoms of a non-metal or metalloid to those atoms.", "Electrons between the atoms, as in an electride, count as an atom's unless the density has a maximum there."], "values": {"mean_charges_e": {"Sc": 1.37, "Zr": 1.15, "In": -0.42}, "charges_of_unlike_sites_e": {"In1": -0.45, "In2": -0.4, "In3": -0.42}, "mean_basin_volumes_Å3": {"Sc": 13.2, "Zr": 18.0, "In": 24.8}}, "structure": {"cell": {"a": 4.48, "c": 8.962}, "sites": [["Sc", "1a", 0, 0, 0], ["Zr", "1b", 0, 0, 0.5], ["In", "1c", 0.5, 0.5, 0], ["In", "1d", 0.5, 0.5, 0.5], ["In", "4i", 0, 0.5, 0.2489]], "relaxed_in": "r²SCAN", "starting_structure": "a calculated one from the Alexandria database"}, "ground_state": {"method": "r²SCAN", "program": "our DFT code", "energy_above_hull_meV_per_atom": 20, "magnetic_order": "none"}, "run_times": {"this_property": ["Our DFT code, r²SCAN single point with Bader charges (8 atoms, 486 k-points): 19 s on 4 vCPUs (AMD EPYC)."]}}